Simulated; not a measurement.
{"formula": "Sr2CaO3", "space_group": "P-3m1", "property": "lattice thermal conductivity", "of": {"temperature_K": 300}, "method": {"name": "the phonons' Boltzmann equation with three-phonon, four-phonon and isotope scattering, and wave-like tunnelling between branches, on forces from r²SCAN", "program": "The DFT code, phono3py 4.13 and FourPhonon 1.3, with our own scripts for the force constants", "known_error": "In our test of r²SCAN near 300 K on 44 crystals that are bonded in three dimensions, it lay typically 13% above single crystals' measured values and 50% above polycrystals', and one in ten was off by a factor of 2."}, "notes": ["Sr and Ca are ordered here on sites with like surroundings, over which a real sample may mix them at random. The conductivity is the ordered model's. Scattering by disorder is left out, so the disordered alloy's may be several times lower, above all where it mixes unlike masses.", "The conductivity is a mean over directions, for the perfect lattice as it is at 0 K, whether or not that survives to this temperature.", "The force constants were fitted to the forces in 124 randomly displaced supercells, with Born charges found by perturbation theory with r²SCAN.", "The strongest bonds set the cubic forces' share, which says little of a loosely held atom.", "The carriers' medians are weighted by the heat that each mode carries, and that of the free path needn't be the product of the other two. These medians follow whichever modes still carry the heat, so more scattering can raise them.", "Branches are counted from the lowest at each wavevector.", "The phonons' mesh has 2,023 wavevectors, and a listed mode's share of the heat is that of all its equivalent wavevectors together. The modes nearest Γ also stand for the longer waves that the mesh misses, so their shares, and those of the lowest frequencies, depend on the mesh.", "Tunnelling between branches is in the conductivity, and is left out of the shares of the heat and of the medians.", "The grains' walls are taken to scatter every phonon. The values by axis within one grain have the bulk crystal's tunnelling.", "Wavevectors q are in the reciprocal axes of the conventional cell.", "The remaining notes are on the crystal's structure and ground state.", "The gap in r²SCAN is typically 20 to 30% too narrow, by our tests."], "values": {"conductivity_W_per_m_K": 7.5, "conductivity_by_axis_W_per_m_K": {"a": 7.6, "b": 7.6, "c": 7.5}, "isotopically_pure_conductivity_W_per_m_K": 7.6, "conductivity_in_100_nm_grains_W_per_m_K": 4.9, "conductivity_by_axis_within_one_100_nm_grain_W_per_m_K": {"a": 5.3, "b": 5.3, "c": 4.2}, "frequency_below_which_heat_is_carried_in_100_nm_grains_cm-1": {"50%": 103, "90%": 256}, "percent_of_heat_by_the_lowest_three_branches_in_100_nm_grains": 57, "lattice_thermal_diffusivity_mm2_per_s": 3.3, "isochoric_heat_capacity_MJ_per_m3_K": 2.28, "heat_carriers": {"median_free_path_nm": 40, "median_speed_km_per_s": 3.3, "median_lifetime_ps": 11, "percent_of_heat_capacity_that_carries_half_the_heat": 1.0}, "frequency_below_which_heat_is_carried_cm-1": {"50%": 75, "90%": 195}, "percent_of_heat_by_frequency_cm-1": {"0 to 50": 33, "50 to 100": 32, "100 to 150": 18, "150 to 200": 8, "200 to 250": 3, "250 to 300": 2, "over 300": 4}, "percent_of_heat_by_branch": {"1": 23, "2": 25, "3": 22, "4": 9, "5": 4, "6": 3, "7 to 18": 14}, "modes_that_carry_the_most_heat": [{"branch": 1, "at": "q = (1/17, 0, 1/7)", "equivalent_wavevectors": 6, "frequency_cm-1": 30, "speed_km_per_s": 3.5, "lifetime_ps": 160, "percent_of_heat": 5.2}, {"branch": 3, "at": "q = (1/17, 0, 0)", "equivalent_wavevectors": 6, "frequency_cm-1": 40, "speed_km_per_s": 6.1, "lifetime_ps": 36, "percent_of_heat": 4.5}, {"branch": 3, "at": "q = (0, 0, 1/7)", "equivalent_wavevectors": 2, "frequency_cm-1": 35, "speed_km_per_s": 6.3, "lifetime_ps": 110, "percent_of_heat": 4.2}, {"branch": 2, "at": "q = (1/17, 0, 1/7)", "equivalent_wavevectors": 6, "frequency_cm-1": 30, "speed_km_per_s": 3.5, "lifetime_ps": 110, "percent_of_heat": 3.8}, {"branch": 3, "at": "q = (0, 1/17, 1/7)", "equivalent_wavevectors": 6, "frequency_cm-1": 52, "speed_km_per_s": 6.1, "lifetime_ps": 25, "percent_of_heat": 2.5}, {"branch": 1, "at": "q = (0, 1/17, 1/7)", "equivalent_wavevectors": 6, "frequency_cm-1": 31, "speed_km_per_s": 3.6, "lifetime_ps": 47, "percent_of_heat": 1.7}, {"branch": 1, "at": "q = (1/17, 0, 0)", "equivalent_wavevectors": 6, "frequency_cm-1": 23, "speed_km_per_s": 3.5, "lifetime_ps": 40, "percent_of_heat": 1.6}, {"branch": 1, "at": "q = (0, 1/17, 2/7)", "equivalent_wavevectors": 6, "frequency_cm-1": 46, "speed_km_per_s": 3.6, "lifetime_ps": 57, "percent_of_heat": 1.6}], "heat_capacity_weighted_anharmonic_linewidth_percent_of_frequency": 2.6, "cubic_forces_at_classical_thermal_displacements_percent_of_harmonic": 15, "four_phonon_percent_of_heat_carrying_phonons_scattering": 7, "tunnelling_percent_of_conductivity": 3}, "structure": {"cell": {"a": 3.561, "c": 8.746}, "sites": [["Sr", "2d", "1/3", "2/3", 0.327], ["Ca", "1a", 0, 0, 0], ["O", "1b", 0, 0, 0.5], ["O", "2d", "1/3", "2/3", 0.8459]], "relaxed_in": "r²SCAN", "starting_structure": "a calculated one from the Open Quantum Materials Database"}, "ground_state": {"method": "r²SCAN", "program": "dft", "energy_above_hull_meV_per_atom": 25, "magnetic_order": "none"}, "notes_on_the_results": {"notes": ["The conductivity would be 7% higher without four-phonon scattering, and unchanged in the relaxation-time approximation.", "Our own correction for the longest sound waves, which phono3py's mesh samples poorly, gives 11% of the conductivity.", "Tunnelling isn't calculated again for the mean values without four-phonon scattering, with one isotope of each element and in grains, but is held at 0.25 W/(m K).", "By the fitted force constants, the lowest optical mode at Γ is 100 cm⁻¹, moving the atoms mostly perpendicular to c, with 97% of its kinetic energy on Sr; and the lowest mode of the waves that double the cell, at A, is 62 cm⁻¹, moving the atoms mostly perpendicular to c, with 90% of its kinetic energy on Sr and 10% on O.", "A separate calculation of its harmonic spectrum, by frozen waves, found no imaginary mode at its own wavevectors."]}, "run_times": {"this_property": ["Drawing of randomly displaced supercells: 1 s on 4 vCPUs (AMD EPYC).", "r²SCAN single point, 128 runs: from 5 s (18 atoms, 2×2×2 k-mesh) to 18 s (30 atoms, 2×2×2 k-mesh) on 4 vCPUs (AMD EPYC), summing to 21 min.", "r²SCAN DFPT permittivity and Born charges with their ground state (6 atoms, 144 k-points, further k-points of its own for the field's response): 14 s on 4 vCPUs (AMD EPYC).", "phono3py and FourPhonon, phonon Boltzmann transport with three-phonon scattering and randomly sampled four-phonon processes, after a fit of force constants to given forces (6 atoms, 2,023 three-phonon q-points): 3.3 min on 16 vCPUs (AMD EPYC).", "Together these used 2.3 vCPU-hours."]}}